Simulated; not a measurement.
{"formula": "DyCuGe", "space_group": "P6_3mc", "property": "relaxed structure and ground state", "method": {"name": "r²SCANh", "program": "our DFT code", "in_general": "The crystal is relaxed with density functional theory in our DFT code, a plane-wave PAW code, using r²SCANh, a hybrid of r²SCAN with a tenth of exact exchange, with spin. DFT starts from a learned potential's guess (PET-MAD or PET-OMat) where that lies near the starting structure, and from the starting structure too where the guess goes far. A few collinear magnetic orders are tried wherever a moment survives, and the relaxation keeps the starting symmetry unless such an order lowers it. All this is at 0 K, for perfectly ordered crystals, without zero-point energy, spin–orbit coupling, a Hubbard U or long-range dispersion forces. Here r²SCAN relaxes each crystal first and searches its magnetic orders. r²SCANh then relaxes it again on a coarser k-mesh, and its energy is corrected to the usual mesh by the change that r²SCAN shows between the two. That leaves an error of about 2 meV per atom in an insulator, and up to 20 in a metal. Where both functionals give a crystal no moments and a gap of over 0.15 eV, and r²SCAN shows that the coarser mesh displaces its structure, that is corrected in the same way.", "caveats": ["Holding 4f in the core can leave false steps in formation energy against La and Lu, which keep it in the valence. We haven't measured them in r²SCANh. A frozen 4f shell overstates the lanthanides' contraction. In our r²SCAN tests against measured cells, insulators' volumes were typically 2% too large with Pr or Nd and 1 to 2% too small with Dy to Tm, against 0.5% too large with Y, La or Lu.", "Our PAW files hold the 4f electrons of Dy in the core, as those of a trivalent ion, so its 4f moments and levels are left out unless a method treats that shell by name."]}, "notes": ["Dy is calculated as trivalent, with its 4f electrons held in the core, so their moment and levels are left out. Its PAW file is pslibrary's, regenerated by Quantum ESPRESSO 7.5's atomic code with an added f projector that was set by agreement with VASP.", "Holding 4f in the core can leave false steps in formation energy against La and Lu, which keep it in the valence. We haven't measured them in r²SCANh. A frozen 4f shell overstates the lanthanides' contraction. In our r²SCAN tests against measured cells, insulators' volumes were typically 2% too large with Pr or Nd and 1 to 2% too small with Dy to Tm, against 0.5% too large with Y, La or Lu.", "r²SCANh began from r²SCAN's result, and ran on a coarser k-mesh. Its energy is corrected to the usual mesh by the change that r²SCAN shows between the two, which in a metal leaves it uncertain by 5 to 20 meV per atom."], "values": {"volume_Å3_per_atom": 18.68, "density_g_per_cm3": 8.85, "formation_energy_eV_per_atom": -0.796, "band_gap_eV": 0.0, "magnetic_order_without_4f_moments": "none"}, "structure": {"cell": {"a": 4.216, "c": 7.284}, "sites": [["Dy", "2a", 0, 0, 0], ["Cu", "2b", "1/3", "2/3", 0.2244], ["Ge", "2b", "1/3", "2/3", 0.7723]], "relaxed_in": "r²SCANh", "starting_structure": "a calculated one from the Materials Project", "before_relaxation": {"space_group": "P6_3mc", "cell": {"a": 4.232, "c": 7.203}, "sites": [["Dy", "2a", 0, 0, 0], ["Cu", "2b", "1/3", "2/3", 0.2139], ["Ge", "2b", "1/3", "2/3", 0.7758]]}}, "notes_on_the_results": {"notes": ["Relaxed DyCuGe: space group P6_3mc, 6 atoms in the primitive cell, 18.68 Å³ per atom, 8.85 g/cm³", "Neighbours: Dy has 6 Cu (3 at 2.93 and 3 at 3.16 Å), 6 Ge (3 at 2.95 and 3 at 3.14 Å) and 2 Dy at 3.64 Å. Cu has 3 Ge at 2.46 Å and 6 Dy (3 at 2.93 and 3 at 3.16 Å). Ge has 3 Cu at 2.46 Å and 6 Dy (3 at 2.95 and 3 at 3.14 Å).", "Formation energy: −0.796 eV per atom, from hcp Dy (space group P6_3/mmc, with weak ferromagnetic 5d moments in r²SCANh), fcc Cu (space group Fm-3m) and Ge (space group Fd-3m).", "Magnetism: no moments. Dy's 4f moment is left out, since its 4f electrons are held in the core. No lower state with moments came from a search in r²SCAN.", "r²SCAN had relaxed the crystal to 18.71 Å³ per atom.", "Band gap (r²SCANh): none, so it is a metal."]}, "run_times": {"this_calculation": ["The learned potential PET-OMat, first guess at the structure, which DFT may not use (6 atoms): 9 s on 4 vCPUs (Intel Xeon).", "Our DFT code, r²SCAN single point, 7 runs (6 atoms): from 12 s (405 k-points, spin-polarised, light settings) to 24 s (1,008 k-points) on 4 vCPUs, summing to 1.9 min.", "Our DFT code, r²SCAN relaxation (6 atoms, 405 k-points, 7 steps): 21 s on 4 vCPUs (AMD EPYC).", "Our DFT code, r²SCANh relaxation (6 atoms, 144 k-points, 4 steps): 3.1 min on 16 vCPUs (Intel Xeon).", "Together these used 59 vCPU-minutes."]}}